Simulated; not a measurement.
{"material": "amorphous Sc₁O₁.₂₉N₀.₁₄ on GaN", "family": "amorphous insulators on GaN and silicon carbide", "design": {"channel": "GaN", "host": "Sc", "guest": null, "share": 0.1, "nitrogen": 0.1}, "what": "one cell of amorphous Sc₁O₁.₂₉N₀.₁₄", "formula": "Sc44N6O57", "method": "Quenched from the melt with the learned potential PET-MAD, which also gave the vibrations, and relaxed with its cell in r²SCAN (our DFT code). The gap with vibrations is from one snapshot, so its difference from the gap at rest is noisy. A gap is at Γ. It passes over one filled level for every 20 anions, and up to as many empty ones that are spread over fewer than ten atoms. Our DFT code is version 0.2.0, and VASP is version 6.6.1, in our patched build r10. PET-MAD gives forces in two ways, as the gradient of its energy and by a quicker direct prediction, which needn't agree with it. This cell was quenched with the gradient, and the glasses in the method's own check against measurements with the direct forces. The optical permittivity is from r²SCAN in VASP.", "check_against_measurements": {"summary": "Barriers for holes were compared with 18 photoemission values from three groups, mostly of simple oxides on GaN. A change of insulator within one group's values was 0.63 eV off, against 1.03 eV for predicting no change, but among the metal oxides alone it was hardly better than predicting no change. Barriers for electrons failed the same check (1.6 eV off, no better than no change), and oxynitrides, the interface's own dipole and the other properties are unchecked.", "properties": {"barrier for holes": {"bar": "missed, with an error in a change of 0.63 eV, where 0.5 was allowed and predicting no change gives 1.03", "least_change_taken_as_resolved": "0.65 eV"}}, "failed": {"barrier for electrons": "an error in a change of 1.63 eV, against a bar of 0.50 and 1.60 for predicting no change"}}, "known_limit": "Against 12 measured cases on GaN and SiC, ten of this method's conduction edges were within about 0.8 eV, as often high as low. MgO's was about 3 eV too low, and that of an oxide of Al and Ti 1.5 eV too high. So a change in the barrier for electrons between insulators was no better than predicting none.", "caveats": ["By our own rule, a cell is partly crystallised if its cations' strongest Bragg peak is over half a perfect crystal's. Glassy ones have 0.15 to 0.4 of it, and some lie between.", "The hybrid's gaps of these glasses can miss those of real films by about 2 eV either way. Silica's is 9.9 eV against a measured 8.9 (Afanas'ev and Stesmans, 2000), and MgO's barriers on GaN are 2.3 eV for holes and 0.1 for electrons, against a measured 1.2 and 2.8 (Supardan and colleagues, 2019)."], "quench_ps": 14.1, "partly_crystallised": false, "density_g_cm3": 3.517, "optical_permittivity_zz": 4.205, "gap_ev": {"r2scan": 3.454, "hse06": 4.438, "dielectric_dependent_pbe0": 5.082, "dielectric_dependent_pbe0_with_vibrations": 4.658}, "cations": {"Sc": {"anions_around": 5.545, "median_bond_angstrom": 2.095}}, "largest_force_left_ev_angstrom": 0.049, "structure_from_learned_potential": {"lattice_angstrom": [[11.21, 0.0, 0.0], [0.0, 11.21, 0.0], [0.0, 0.0, 11.21]], "sites_fractional": [["Sc", 0.5675, 0.9133, 0.748], ["Sc", 0.7288, 0.0716, 0.5902], ["Sc", 0.7886, 0.8422, 0.368], ["O", 0.0141, 0.3342, 0.4949], ["Sc", 0.6799, 0.3011, 0.4339], ["O", 0.2264, 0.4676, 0.5224], ["Sc", 0.4871, 0.3553, 0.1937], ["Sc", 0.1725, 0.2229, 0.1611], ["O", 0.0478, 0.8989, 0.4048], ["O", 0.1822, 0.1061, 0.5248], ["O", 0.1933, 0.068, 0.2564], ["Sc", 0.4207, 0.8062, 0.9675], ["Sc", 0.633, 0.0845, 0.9504], ["O", 0.2068, 0.8125, 0.9221], ["O", 0.8586, 0.401, 0.7313], ["O", 0.5649, 0.044, 0.1474], ["O", 0.913, 0.0943, 0.6648], ["N", 0.5427, 0.0231, 0.5953], ["Sc", 0.2504, 0.8658, 0.7408], ["Sc", 0.9182, 0.2747, 0.6358], ["Sc", 0.3038, 0.1343, 0.9219], ["Sc", 0.6175, 0.8659, 0.1483], ["O", 0.6963, 0.5703, 0.718], ["O", 0.7561, 0.1684, 0.0645], ["Sc", 0.891, 0.8163, 0.0971], ["O", 0.3912, 0.4815, 0.275], ["O", 0.3605, 0.2555, 0.5557], ["Sc", 0.9977, 0.011, 0.2712], ["Sc", 0.013, 0.781, 0.5957], ["O", 0.1327, 0.4102, 0.0957], ["O", 0.5564, 0.4324, 0.4913], ["Sc", 0.6088, 0.6078, 0.0572], ["O", 0.3258, 0.9769, 0.0392], ["N", 0.1271, 0.1377, 0.9943], ["O", 0.0454, 0.5155, 0.8671], ["O", 0.1161, 0.6905, 0.4678], ["Sc", 0.8911, 0.9336, 0.7922], ["O", 0.9423, 0.9598, 0.9628], ["Sc", 0.7468, 0.692, 0.5876], ["Sc", 0.5422, 0.5691, 0.3763], ["O", 0.6665, 0.285, 0.8687], ["O", 0.1656, 0.3216, 0.315], ["O", 0.7238, 0.0072, 0.7871], ["N", 0.8281, 0.9562, 0.219], ["Sc", 0.5224, 0.6437, 0.7433], ["Sc", 0.5037, 0.8665, 0.4884], ["O", 0.561, 0.4088, 0.0404], ["O", 0.8402, 0.8499, 0.5481], ["O", 0.0827, 0.2639, 0.7263], ["O", 0.9369, 0.3105, 0.9653], ["Sc", 0.8003, 0.5545, 0.2898], ["Sc", 0.1427, 0.9464, 0.0267], ["O", 0.0324, 0.5249, 0.3229], ["O", 0.501, 0.4156, 0.7445], ["O", 0.7927, 0.5203, 0.9565], ["O", 0.5053, 0.6423, 0.918], ["O", 0.4796, 0.1517, 0.9017], ["N", 0.5948, 0.7784, 0.6322], ["O", 0.5732, 0.9111, 0.9515], ["Sc", 0.973, 0.501, 0.0425], ["Sc", 0.8647, 0.563, 0.7948], ["O", 0.9173, 0.7497, 0.793], ["O", 0.294, 0.3111, 0.8903], ["Sc", 0.2815, 0.6889, 0.5474], ["Sc", 0.0633, 0.7278, 0.2974], ["Sc", 0.7094, 0.1049, 0.2386], ["O", 0.9273, 0.6154, 0.5991], ["O", 0.8871, 0.7189, 0.2709], ["O", 0.7072, 0.6552, 0.4188], ["O", 0.7543, 0.1239, 0.4168], ["O", 0.8142, 0.4058, 0.3958], ["O", 0.9799, 0.1874, 0.2081], ["Sc", 0.0992, 0.0914, 0.6836], ["Sc", 0.1118, 0.3341, 0.8907], ["Sc", 0.3659, 0.7516, 0.2573], ["Sc", 0.7528, 0.3526, 0.0115], ["O", 0.063, 0.9205, 0.7174], ["O", 0.2137, 0.6677, 0.2247], ["O", 0.8653, 0.4285, 0.1689], ["Sc", 0.4055, 0.4249, 0.5929], ["N", 0.3111, 0.8855, 0.5589], ["O", 0.3901, 0.5949, 0.6429], ["O", 0.7299, 0.7416, 0.0831], ["O", 0.7242, 0.2519, 0.607], ["O", 0.6194, 0.879, 0.3406], ["Sc", 0.3862, 0.0513, 0.1885], ["Sc", 0.6787, 0.3824, 0.7206], ["Sc", 0.9657, 0.3477, 0.3057], ["Sc", 0.0797, 0.6945, 0.8699], ["O", 0.0619, 0.8758, 0.1679], ["O", 0.4229, 0.6983, 0.4181], ["O", 0.1628, 0.7106, 0.6966], ["O", 0.6048, 0.2575, 0.2788], ["N", 0.4867, 0.743, 0.1319], ["O", 0.368, 0.9228, 0.3166], ["Sc", 0.0504, 0.5212, 0.5058], ["Sc", 0.4785, 0.3332, 0.8974], ["O", 0.4154, 0.8212, 0.7898], ["O", 0.9984, 0.678, 0.036], ["Sc", 0.194, 0.2891, 0.4866], ["Sc", 0.9393, 0.1462, 0.0296], ["Sc", 0.2109, 0.4872, 0.243], ["Sc", 0.3725, 0.0845, 0.6081], ["O", 0.6333, 0.5277, 0.2296], ["Sc", 0.2169, 0.9637, 0.4169], ["O", 0.2711, 0.0557, 0.7599], ["O", 0.3591, 0.2275, 0.1437]]}, "structure_after_r2scan": {"lattice_angstrom": [[11.184, -0.021, 0.109], [-0.021, 11.088, 0.182], [0.109, 0.182, 11.326]], "sites_fractional": [["Sc", 0.5717, 0.9117, 0.7478], ["Sc", 0.7376, 0.0655, 0.5874], ["Sc", 0.7879, 0.8442, 0.3629], ["O", 0.0162, 0.3348, 0.4957], ["Sc", 0.6791, 0.2977, 0.4359], ["O", 0.2262, 0.4705, 0.5279], ["Sc", 0.4885, 0.3554, 0.2001], ["Sc", 0.1729, 0.2293, 0.158], ["O", 0.0519, 0.9004, 0.4071], ["O", 0.1852, 0.1089, 0.5225], ["O", 0.1949, 0.0725, 0.2586], ["Sc", 0.4176, 0.8025, 0.9674], ["Sc", 0.6303, 0.0876, 0.9524], ["O", 0.2076, 0.8101, 0.9172], ["O", 0.8565, 0.3974, 0.7352], ["O", 0.5602, 0.0446, 0.1374], ["O", 0.9155, 0.09, 0.6624], ["N", 0.5477, 0.0237, 0.5952], ["Sc", 0.2539, 0.8629, 0.7376], ["Sc", 0.9184, 0.2737, 0.6384], ["Sc", 0.2996, 0.1321, 0.9149], ["Sc", 0.614, 0.8647, 0.1385], ["O", 0.6947, 0.5677, 0.7167], ["O", 0.7524, 0.1671, 0.069], ["Sc", 0.8941, 0.8171, 0.1003], ["O", 0.3893, 0.4823, 0.2788], ["O", 0.362, 0.2568, 0.5546], ["Sc", 0.0043, 0.0146, 0.2728], ["Sc", 0.0104, 0.7843, 0.5922], ["O", 0.1325, 0.4147, 0.0948], ["O", 0.5566, 0.4307, 0.4972], ["Sc", 0.611, 0.6033, 0.0574], ["O", 0.3218, 0.9738, 0.0379], ["N", 0.1255, 0.1384, 0.9956], ["O", 0.0412, 0.5155, 0.8645], ["O", 0.1178, 0.6924, 0.4687], ["Sc", 0.8929, 0.9337, 0.7951], ["O", 0.9443, 0.9572, 0.9627], ["Sc", 0.7436, 0.6886, 0.5806], ["Sc", 0.5374, 0.5651, 0.3762], ["O", 0.6645, 0.2826, 0.8732], ["O", 0.1673, 0.3241, 0.3131], ["O", 0.7256, 0.0045, 0.7871], ["N", 0.836, 0.9622, 0.2152], ["Sc", 0.5212, 0.6395, 0.7469], ["Sc", 0.5063, 0.8681, 0.4884], ["O", 0.5625, 0.4069, 0.0437], ["O", 0.8377, 0.8513, 0.5399], ["O", 0.0798, 0.2607, 0.7285], ["O", 0.9344, 0.31, 0.9705], ["Sc", 0.796, 0.5562, 0.2867], ["Sc", 0.1397, 0.9413, 0.0207], ["O", 0.0384, 0.5279, 0.3248], ["O", 0.5011, 0.4156, 0.7499], ["O", 0.7904, 0.5228, 0.9585], ["O", 0.5052, 0.6389, 0.9219], ["O", 0.4756, 0.1521, 0.9029], ["N", 0.5951, 0.7775, 0.6311], ["O", 0.5719, 0.9081, 0.9526], ["Sc", 0.9723, 0.5018, 0.0404], ["Sc", 0.8612, 0.5622, 0.7936], ["O", 0.915, 0.749, 0.789], ["O", 0.2906, 0.3125, 0.8858], ["Sc", 0.2814, 0.6849, 0.5482], ["Sc", 0.0656, 0.7298, 0.2993], ["Sc", 0.6973, 0.092, 0.2485], ["O", 0.9249, 0.6166, 0.5977], ["O", 0.89, 0.7198, 0.2718], ["O", 0.6993, 0.6615, 0.4118], ["O", 0.7609, 0.1245, 0.4167], ["O", 0.8134, 0.4086, 0.3971], ["O", 0.984, 0.1927, 0.2097], ["Sc", 0.1018, 0.0906, 0.6798], ["Sc", 0.1071, 0.3317, 0.8876], ["Sc", 0.3667, 0.7533, 0.2598], ["Sc", 0.7518, 0.3489, 0.0112], ["O", 0.0651, 0.9178, 0.7162], ["O", 0.2152, 0.6738, 0.2228], ["O", 0.8681, 0.4332, 0.1728], ["Sc", 0.4047, 0.423, 0.6023], ["N", 0.318, 0.888, 0.5578], ["O", 0.3894, 0.5945, 0.6476], ["O", 0.7323, 0.7382, 0.0912], ["O", 0.7282, 0.2487, 0.6071], ["O", 0.624, 0.9044, 0.3347], ["Sc", 0.3821, 0.053, 0.1813], ["Sc", 0.6774, 0.377, 0.7193], ["Sc", 0.9667, 0.3501, 0.3081], ["Sc", 0.0775, 0.6953, 0.8646], ["O", 0.0643, 0.8778, 0.1694], ["O", 0.4238, 0.699, 0.4194], ["O", 0.1627, 0.7099, 0.6939], ["O", 0.596, 0.248, 0.2894], ["N", 0.4872, 0.7389, 0.1333], ["O", 0.3696, 0.9245, 0.3142], ["Sc", 0.0499, 0.5221, 0.5062], ["Sc", 0.4743, 0.3347, 0.9056], ["O", 0.4182, 0.8194, 0.7911], ["O", 0.9995, 0.6808, 0.0319], ["Sc", 0.1984, 0.2934, 0.4825], ["Sc", 0.9351, 0.1426, 0.0405], ["Sc", 0.2108, 0.4913, 0.2377], ["Sc", 0.3762, 0.0838, 0.606], ["O", 0.6296, 0.5184, 0.2317], ["Sc", 0.2209, 0.9681, 0.4169], ["O", 0.2708, 0.0538, 0.7567], ["O", 0.3602, 0.234, 0.1408]]}, "run_times": ["r²SCAN and HSE06 on the channel's crystal in our DFT code (4 atoms): 11 s on 16 vCPUs (Intel Xeon).", "melt and quench of the insulator on the channel with PET-MAD, 10 runs (291 atoms): 1,000 to 2,315 s each on 16 vCPUs (AMD EPYC, Intel Xeon).", "r²SCAN relaxation of the stack in our DFT code, 10 runs (381 atoms): 334 to 837 s each on 16 vCPUs (AMD EPYC, Intel Xeon).", "melt, quench and vibrations of the glass with PET-MAD, on its energy's gradient, 6 runs (107 atoms): 2,991 to 4,789 s each on 4 vCPUs (AMD EPYC).", "r²SCAN relaxation of the glass in our DFT code, 6 runs (107 atoms): 149 to 299 s each on 16 vCPUs (AMD EPYC, Intel Xeon).", "levels of the glass in our DFT code, once with HSE06 and twice with dielectric-dependent PBE0, 6 runs (107 atoms): 268 to 497 s each on 16 vCPUs (AMD EPYC, Intel Xeon)."]}